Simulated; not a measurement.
{"formula": "Cs", "space_group": "Im-3m", "property": "the elastic constants, and the bulk, shear and Young's moduli", "method": {"name": "small strains, starting from the crystal as relaxed in rev-vdW-DF2", "program": "VASP 6.6.1", "run_in": "rev-vdW-DF2", "as_run": ["VASP strained the relaxed crystal, in rev-vdW-DF2."], "by_quantity": ["elastic constant C₁₁, elastic constant C₁₂, elastic constant C₁₃, elastic constant C₃₃, elastic constant C₄₄, elastic constant C₆₆: rev-vdW-DF2; from a calculation that gave no moduli"], "in_general": "The cell is strained slightly along each independent direction, its atoms are relaxed, and the elastic constants are read from the stresses, in the ground state's own method and magnetic order. The moduli are Hill's means for a dense polycrystal at 0 K. They say how a perfect crystal gives at first, and nothing of when it yields or breaks. Our DFT code, VASP or ABINIT gives the forces and stresses, and our own scripts fit the constants to them. Outside our DFT code they also relax the atoms, and they correct VASP's stress for its cutoff."}, "notes": ["VASP strained the relaxed crystal, in rev-vdW-DF2."], "caution": "Some of these results are doubtful; see the notes after them.", "values": {"bulk_modulus_in_GPa": null, "shear_modulus_in_GPa": null, "Young's_modulus_in_GPa": null}, "structure": {"cell": {"a": 5.976}, "sites": [["Cs", "2a", 0, 0, 0]], "relaxed_in": "rev-vdW-DF2", "starting_structure": "a measured one from the Crystallography Open Database"}, "notes_on_the_results": {"notes": ["Elastic constants in GPa (atoms relaxed under strains of about 2%): C₁₁ = 2.4, C₁₂ = 2.1, C₄₄ = 1.5.", "Hill's mean would give a bulk modulus of 2.2 GPa and a shear modulus of 0.7 GPa. Those may be far off, and don't count as results, since a strain in the proportions ε₁ = ε₂ = −0.5, ε₃ = 1 costs too little to tell whether the crystal is mechanically stable."]}, "run_times": {"this_calculation": ["The learned potential PET-OMat, finite-difference Hessian to precondition DFT's relaxation, 2 runs (1 atom): 1 s each on 4 vCPUs (AMD EPYC).", "VASP, rev-vdW-DF2 relaxation in a fixed cell for the elastic constants, 2 runs (1 atom, 16×16×16 k-mesh, 1 step): 1.7 to 1.9 min each on 16 vCPUs (AMD EPYC).", "Together these used 59 vCPU-minutes."]}}